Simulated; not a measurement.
{"formula": "K3AlO3", "space_group": "C2/m", "property": "lattice thermal conductivity", "of": {"temperature_K": 600}, "method": {"name": "the phonons' Boltzmann equation by relaxation times, with three-phonon and isotope scattering, and wave-like tunnelling between branches, on forces from r²SCAN", "program": "The DFT code and phono3py 4.13, with our own scripts for the force constants", "known_error": "In our tests near 300 K, some in PBEsol, crystals that were too anharmonic for this method or had imaginary modes came out at 0.3 to 4 times the measured value."}, "notes": ["The crystal is taken as perfectly ordered, and any mixing of its elements on one kind of site, as in a solid solution, would usually lower the conductivity, and greatly if their masses differ widely.", "An element's sites are numbered in the order in which the structure lists them.", "Wavevectors q are in the reciprocal axes of the conventional cell. After ≡ comes the shortest equivalent one.", "The remaining notes are on the crystal's structure and ground state.", "The gap in r²SCAN is typically 20 to 30% too narrow, by our tests."], "caution": "Some of these results are doubtful; see the notes after them.", "structure": {"cell": {"a": 6.977, "b": 10.969, "c": 6.433, "beta": 102.7}, "sites": [["K", "4g", 0, 0.1952, 0], ["K", "4h", 0, 0.2659, 0.5], ["K", "4i", 0.3718, 0, 0.1472], ["Al", "4i", 0.1623, 0, 0.6455], ["O", "4i", 0.0993, 0, 0.3541], ["O", "8j", 0.2171, 0.3687, 0.2378]], "relaxed_in": "r²SCAN", "starting_structure": "a calculated one from the Materials Project"}, "values": {"conductivity_W_per_m_K": null}, "ground_state": {"method": "r²SCAN", "program": "dft", "energy_above_hull_meV_per_atom": 0, "magnetic_order": "none"}, "notes_on_the_results": {"notes": ["The conductivity isn't settled, since the fitted force constants give imaginary phonons, among them one of 15i cm⁻¹ at the zone-boundary point q = (1, 0, 0) ≡ (0, 1, 0) (in the Brillouin zone of C2/m), with 64% of its kinetic energy on K (34% on K2 and 17% on K3) and 35% on O (22% on O2 and 13% on O1), so the crystal may be unstable at 0 K in this method, though the error from the fit or the k-points can be as large in a soft mode.", "With the imaginary modes simply left out, phono3py gives 1.2 W/(m K) at 600 K, as a mean over directions, with principal values from 0.98 to 1.6. That is by relaxation times and tunnelling, and without four-phonon scattering. It may be far off, and counts as no value. In our test in DFT, five real crystals with modes of up to 110i cm⁻¹ came out at 0.3 to 1.9 times their measured conductivities.", "Its harmonic spectrum, by frozen waves, leaves it unsettled whether any mode is imaginary. The lowest came out at 13i cm⁻¹ at the zone-boundary point q = (1, 0, 0) ≡ (0, 1, 0).", "The remaining notes are on the crystal's structure and ground state.", "Learned potentials relaxed some other structures of this formula and put them higher, and DFT didn't calculate them, so one may still be lower."]}, "run_times": {"this_property": ["Drawing of randomly displaced supercells: 2 s on 4 vCPUs (AMD EPYC).", "r²SCAN single point, 46 runs: from 7 s (70 atoms, 4 k-points) to 21 s (70 atoms, 9 k-points) on 16 vCPUs (AMD EPYC), summing to 8.1 min.", "r²SCAN single point, 58 runs: from 14 s (42 atoms, 4 k-points) to 28 s (42 atoms, 2×2×2 k-mesh) on 4 vCPUs, summing to 22 min.", "r²SCAN DFPT permittivity and Born charges with their ground state (14 atoms, 48 k-points, further k-points of its own for the field's response): 12 s on 16 vCPUs (AMD EPYC).", "phono3py, harmonic phonons, after a fit of force constants to given forces (14 atoms, 630 q-points): 80 s on 16 vCPUs (Intel Xeon).", "phono3py, phonon Boltzmann transport by relaxation times with three-phonon scattering, after a fit of force constants to given forces (14 atoms, 630 q-points): 7.6 min on 16 vCPUs (Intel Xeon).", "Together these used 6.1 vCPU-hours."]}}